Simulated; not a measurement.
{"formula": "Pd5Sb", "space_group": "C2/m", "property": "plasma frequency and Fermi velocity", "method": {"name": "r²SCAN", "program": "The DFT code and BoltzTraP2 26.3.1", "known_error": "In our tests on 28 metals, its plasma frequencies missed the measured ones by 13% in the median and were mostly too high, most of all in the magnets Fe and FeSn, at 1.7 and 2.6 times the measured."}, "notes": ["BoltzTraP2 interpolated the bands from 2282 irreducible k-points. The sums over the Fermi surface are at 300 K, without spin–orbit coupling. The plasma frequency is Drude's, unscreened. All electrons are taken to have one mean free path λ, which isn't calculated. Correlations that make electrons heavier are left out."], "values": {"plasma_frequency_eV": 4.22, "rms_fermi_velocity_1e5_m_per_s": 4.88, "resistivity_times_mean_free_path_1e-16_ohm_m2": 14.1, "lowest_plasma_frequency_eV": 4.06, "highest_plasma_frequency_eV": 4.46, "resistivity_times_mean_free_path_along_best_axis_1e-16_ohm_m2": 12.7, "resistivity_times_mean_free_path_along_worst_axis_1e-16_ohm_m2": 16.1}, "structure": {"cell": {"a": 5.695, "b": 7.846, "c": 8.574, "beta": 94.89}, "sites": [["Pd", "4g", 0, 0.2077, 0], ["Pd", "4i", 0.2562, 0, 0.5088], ["Pd", "4i", 0.3132, 0, 0.8476], ["Pd", "8j", 0.0182, 0.2412, 0.6668], ["Sb", "4i", 0.2399, 0, 0.1965]], "relaxed_in": "r²SCAN", "starting_structure": "a calculated one, made by putting other elements into a structure from the Materials Project or the Crystallography Open Database and relaxing it with the learned potential PET-OMat"}, "ground_state": {"method": "r²SCAN", "program": "dft", "energy_above_hull_meV_per_atom": 0, "magnetic_order": "none"}, "notes_on_the_results": {"notes": ["The plasma frequency is 4.46 eV along b, 4.13 at 4° from [10−1] and 4.06 at 19° from [101], with a root mean square of 4.22. On their own k-mesh, these sums have 0.46 states per eV and atom at the Fermi level.", "The resistivity times λ is 12.7 × 10⁻¹⁶ Ω m² along b, 14.0 at 23° from a and 16.1 at 8° from [101], with a harmonic mean of 14.1."]}, "run_times": {"this_property": ["r²SCAN single point with band energies, 10 runs (12 atoms, 256 k-points): from 16 s (bands at 113 k-points) to 41 s (bands at 761 k-points) on 16 vCPUs (AMD EPYC), summing to 4.5 min.", "BoltzTraP2, band interpolation and Boltzmann transport, 4 runs (12 atoms, 10 bands): from 5 s (113 irreducible k-points) to 34 s (2,282 irreducible k-points) on 4 vCPUs (AMD EPYC), summing to 53 s.", "Together these used 76 vCPU-minutes."]}}